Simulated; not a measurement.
{"formula": "Zn2SnCl6", "space_group": "C2/c", "property": "Mössbauer parameters", "of": {"nucleus": "119Sn"}, "method": {"name": "r²SCAN+rVV10", "program": "dft", "known_error": "In our tests its isomer shifts missed 27 measured ones by 0.12 mm/s on average, and its splittings were typically a quarter off, and too large for tin(II)."}, "notes": ["The parameters are for atoms at rest. Velocities are for the γ ray of 23.87 keV. The splitting has the sign of eQVzz, for the excited level's tabulated quadrupole moment Q of −132 mb (Stone, IAEA, INDC(NDS)-0833, 2021).", "The isomer shift is against CaSnO₃ or SnO₂, from the density at the nucleus by a straight line that is fitted to the measured shifts of 27 sites. How well it ranks similar crystals hasn't been tested.", "Spin–orbit coupling is left out, which can move the gradients at and beside Sn. In our tests it moved some heavy elements' by next to nothing, and Bi's in Bi₂Se₃ by over half.", "The remaining notes are on the crystal's structure and ground state.", "The gap of a halide in r²SCAN+rVV10 is typically 25 to 35% too narrow, by our tests."], "structure": {"cell": {"a": 12.614, "b": 11.907, "c": 6.423, "beta": 99.81}, "sites": [["Zn", "8f", 0.1886, 0.0803, 0.3147], ["Sn", "4e", 0, 0.3811, 0.25], ["Cl", "8f", 0.1198, 0.2283, 0.1121], ["Cl", "8f", 0.1309, 0.4002, 0.6572], ["Cl", "8f", 0.1337, 0.08, 0.6323]], "relaxed_in": "r²SCAN+rVV10", "starting_structure": "a calculated one from the Alexandria database"}, "values": {"sites": {"Sn": {"isomer_shift_mm_per_s": 4.18, "quadrupole_splitting_mm_per_s": 0.6, "Vzz_1e21_V_per_m2": -6.94, "asymmetry": 0.54, "Vzz_axis": "along b"}}}, "ground_state": {"method": "r²SCAN+rVV10", "program": "dft", "energy_above_hull_meV_per_atom": 38, "magnetic_order": "none"}, "notes_on_the_results": {"notes": ["By Löwdin's projections, Sn's valence shell holds 1.94 s and 1.32 p electrons, of which the p orbital along the axis of Vzz holds 0.49 electrons, and the two across it 0.42 each on average. These counts move charge from anions to cations, so they compare only between sites with like neighbours, and to about 0.03 electron. In our tests an imbalance of under 0.2 electron followed the gradient poorly. In a few test crystals an s electron was worth about +3.6 mm/s of shift, and a p electron −0.4."]}, "run_times": {"this_property": ["r²SCAN+rVV10 single point with electric field gradients (18 atoms, 90 k-points): 14 s on 16 vCPUs (Intel Xeon).", "r²SCAN+rVV10 single point (18 atoms, 90 k-points): 20 s on 16 vCPUs (Intel Xeon).", "Together these used 9.1 vCPU-minutes."]}}